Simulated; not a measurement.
{"formula": "Sc4MgCu", "space_group": "P4/mmm", "property": "relaxed structure and formation energy", "method": {"name": "r²SCAN", "program": "dft", "known_error": "On alloys and other crystals with few anions or none in our tests, it missed measured formation enthalpies by 0.05 eV per atom and volumes by 1.5% on average. Its competing phases and elements may have used any of our builds. Put on one zero, their energies agreed within 0.13 meV per atom in nine of ten, but about one magnetic run in fifty ended in another state."}, "notes": ["A learned potential took the relaxation's first steps, and DFT finished it. No distortion of lower symmetry was looked for, except any that an order of spins or orbitals brings, so the crystal may be unstable against one.", "The hull is built from a list of measured and predicted phases of these elements, in the same method. Most of those were relaxed by a learned potential and then loosely by DFT, which in a few left the potential's cell as it was.", "In our tests the cohesive energies of 22 transition metals missed by 0.4 eV per atom on average, and a compound carries its elements' errors in proportion.", "The states at the Fermi level are averaged over about 0.1 eV.", "A label such as Sc1 counts that element's sites, in the structure's order.", "The formation energy is relative to hcp Sc (ferromagnetic in r²SCAN, unlike the real metal; the moments lower that metal by about 40 meV per Sc atom), hcp Mg and fcc Cu.", "Our list of phases has no other structure of this formula, so none was compared.", "r²SCAN can give a metal moments that are too large, or that the real one lacks, and can choose the wrong order."], "caution": "Some of these results are doubtful; see the notes after them.", "structure": {"cell": {"a": 3.281, "c": 12.186}, "sites": [["Sc", "2g", 0, 0, 0.3685], ["Sc", "2h", 0.5, 0.5, 0.1824], ["Mg", "1a", 0, 0, 0], ["Cu", "1d", 0.5, 0.5, 0.5]], "relaxed_in": "r²SCAN", "before_relaxation": {"source": "a calculated one from the Alexandria database", "space_group": "P4/mmm", "cell": {"a": 3.282, "c": 12.233}, "sites": [["Sc", "2g", 0, 0, 0.3675], ["Sc", "2h", 0.5, 0.5, 0.1819], ["Mg", "1a", 0, 0, 0], ["Cu", "1d", 0.5, 0.5, 0.5]]}}, "values": {"formation_energy_eV_per_atom": -0.08, "energy_above_hull_meV_per_atom": 37, "cohesive_energy_eV_per_atom": 3.7, "band_gap_eV": 0.0, "states_at_fermi_level_per_eV_per_atom": 0.73, "unenhanced_sommerfeld_coefficient_mJ_per_K2_per_mol_of_atoms": 1.71, "density_g_per_cm3": 3.39, "volume_Å3_per_atom": 21.86, "magnetic_order": "ferromagnetic", "kind_of_order_is_decided_in_this_method": false, "net_moment_μB_per_formula_unit": 2.49, "dimensions_of_bonding": 3, "is_polar": false, "nearest_neighbours_Å": {"Sc–Cu": 2.82, "Sc–Mg": 3.21}, "neighbours": {"Sc1": "4 Cu at 2.82 Å and 9 Sc (1 at 3.20, 4 at 3.24 and 4 at 3.28 Å)", "Sc2": "4 Mg at 3.21 Å and 8 Sc (4 at 3.24 and 4 at 3.28 Å) [cuboctahedron]", "Mg": "8 Sc at 3.21 Å and 4 Mg at 3.28 Å [cuboctahedron]", "Cu": "8 Sc at 2.82 Å and 4 Cu at 3.28 Å"}, "lowest_mixture_of_other_formulas": [{"formula": "Sc2Cu", "space_group": "Pnma", "share_of_atoms": 0.5, "formation_energy_eV_per_atom": -0.205, "structure_is_by_analogy": true}, {"formula": "Sc4Mg3", "space_group": "I4/mmm", "share_of_atoms": 0.389, "formation_energy_eV_per_atom": -0.036, "structure_is_from": "Alexandria"}, {"formula": "Sc", "share_of_atoms": 0.111}], "energy_above_that_mixture_meV_per_atom": 37}, "notes_on_the_results": {"notes": ["The magnetic order is undecided, since the lowest states are too close to rank with confidence."]}, "run_times": {"relaxation_and_ground_state": ["The learned potential PET-MAD, first guess at the structure, which DFT may not use (6 atoms): 9 s on 4 vCPUs (AMD EPYC).", "r²SCAN single point, 16 runs: from 8 s (6 atoms, 324 k-points, light settings) to 38 s (6 atoms, 676 k-points, spin-polarised) on 4 vCPUs (AMD EPYC), summing to 5.2 min.", "r²SCAN single point, 7 runs (spin-polarised): from 16 s (12 atoms, 338 k-points) to 65 s (24 atoms, 108 k-points, light settings) on 16 vCPUs (AMD EPYC), summing to 3.9 min.", "r²SCAN relaxation, 4 runs (spin-polarised): from 12 s (6 atoms, 256 k-points, 5 steps) to 38 s (12 atoms, 338 k-points, 5 steps) on 16 vCPUs (AMD EPYC), summing to 1.7 min.", "r²SCAN single point, 2 runs (12 atoms, 196 k-points, spin-polarised, light settings): 26 to 31 s each on 16 vCPUs (AMD EPYC).", "r²SCAN single point, 2 runs (12 atoms, 196 k-points, spin-polarised, light settings): 79 to 82 s each on 4 vCPUs (AMD EPYC).", "r²SCAN single point with band energies (6 atoms, 676 k-points, bands at 164 k-points, spin-polarised): 11 s on 16 vCPUs (AMD EPYC).", "Together these used 2.3 vCPU-hours."]}}